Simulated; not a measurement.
{"formula": "NH4Zn4(NH3)(PO4)3", "space_group": "P-1", "property": "band gap under pressure", "method": {"name": "r²SCAN, from cells of slightly less and more volume with the shape and atoms relaxed, at 0 K", "program": "dft", "known_error": "In our tests of r²SCAN on nine mostly stiff crystals without moments, the gap's dE/d ln V was on average 1.0 eV from the measured one and its dE/dP 7 meV per GPa, though a soft crystal's error per GPa can be many times that."}, "notes": ["The remaining notes are on the crystal's structure and ground state.", "The gap in r²SCAN is typically 20 to 30% too narrow, by our tests."], "structure": {"cell": {"a": 5.18, "b": 7.979, "c": 15.908, "alpha": 94.11, "beta": 92.96, "gamma": 108.45}, "sites": [["Zn", "2i", 0.091, 0.4248, 0.1147], ["Zn", "2i", 0.1771, 1.0048, 0.892], ["Zn", "2i", 0.2145, 0.8348, 0.5401], ["Zn", "2i", 0.3852, 0.3643, 0.3702], ["P", "2i", 0.1788, 0.7581, 0.7267], ["P", "2i", 0.2141, 0.7974, 0.0516], ["P", "2i", 0.3696, 0.2421, 0.5621], ["O", "2i", 0.0164, 0.736, 0.6381], ["O", "2i", 0.0128, 0.6298, 0.081], ["O", "2i", 0.0333, 0.5966, 0.7727], ["O", "2i", 0.0637, 0.2096, 0.549], ["O", "2i", 0.15, 0.7939, 0.9539], ["O", "2i", 0.1769, 0.9632, 0.0967], ["O", "2i", 0.1804, 0.9338, 0.7732], ["O", "2i", 0.431, 0.0726, 0.585], ["O", "2i", 0.4725, 0.7654, 0.7123], ["O", "2i", 0.4884, 0.7087, 0.5221], ["O", "2i", 0.5014, 0.3859, 0.6337], ["O", "2i", 0.5087, 0.797, 0.0672], ["N", "2i", 0.171, 0.8496, 0.2783], ["N", "2i", 0.4551, 0.4005, 0.1104], ["H", "2i", 0.023, 0.9089, 0.2841], ["H", "2i", 0.0862, 0.7145, 0.2698], ["H", "2i", 0.2713, 0.8971, 0.2269], ["H", "2i", 0.3087, 0.8835, 0.3315], ["H", "2i", 0.3963, 0.4856, 0.9003], ["H", "2i", 0.4542, 0.3058, 0.0638], ["H", "2i", 0.4887, 0.6394, 0.834]], "relaxed_in": "r²SCAN", "starting_structure": "a calculated one from the Materials Project"}, "values": {"gap_slope_with_pressure_meV_per_GPa": 65.7, "gap_slope_with_log_volume_eV": -2.29, "least_direct_gap_slope_with_log_volume_eV": -2.74, "hydrostatic_bulk_modulus_GPa": 34.9}, "ground_state": {"method": "r²SCAN", "program": "dft", "energy_above_hull_meV_per_atom": 0, "band_gap_eV": 4.47, "magnetic_order": "none"}, "notes_on_the_results": {"notes": ["With 2% less and more volume (steps of 0.02 in ln V), and the shape and atoms relaxed, the pressure changes by +0.72 and −0.67 GPa, which is a bulk modulus of 34.9 GPa. Each 1% of volume changes a by 0.21%, b by 0.47% and c by 0.31%, and the angles too.", "The r²SCAN gap changes by +48 meV when squeezed and by −44 meV when stretched, so dE/d ln V is −2.29 eV and dE/dP is 65.7 meV per GPa.", "The least direct gap changes by +54 meV when squeezed and by −55 meV when stretched, so its dE/d ln V is −2.74 eV and its dE/dP is 78.4 meV per GPa."]}, "run_times": {"this_property": ["r²SCAN relaxation in a fixed cell, 11 runs (56 atoms, 80 k-points): from 33 s (1 step) to 2.3 min (7 steps) on 16 vCPUs, summing to 19 min.", "r²SCAN single point with band energies, 3 runs (56 atoms, 20 k-points): from 18 s to 50 s (both of those: bands at 40 k-points) on 16 vCPUs, summing to 96 s.", "Together these used 5.4 vCPU-hours."]}}